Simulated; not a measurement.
{"property": "hyperfine couplings of a paramagnetic defect, as ESR and ENDOR would see them", "host": "monoclinic HfO₂", "formula": "HfO2", "defect": "Co on a site of Hf", "symbol": "Co_Hf", "charge": 1, "spin_S": "1", "method": "Every coupling is calculated by DFT, and not measured, in the plane-wave PAW program VASP 6.6.1 (a patched build), with the tensors as in Szász, Hornos, Marsman and Gali (Phys. Rev. B 88, 075202). Each is under its method's name: the screened hybrid HSE06; DD-PBE0, an unscreened hybrid with a share of 1/ε∞ = 0.22 of exact exchange (with ε∞ from r²SCAN in our DFT code); the meta-GGA r²SCAN; or the GGA PBEsol. With less exact exchange a trapped carrier tends to spread further. The cell has 144 sites, on r²SCAN's lattice from our DFT code, with the Γ point alone, a cutoff of 400 eV and the PAW files Co_pv, Hf_sv and O. The starting structure and the spin came from an earlier search over sites, shapes and spins, in r²SCAN and HSE06 in our DFT code. HSE06 relaxed it at that spin, aiming at forces under 0.05 eV/Å. Each method was then made self-consistent at that one structure and spin, from HSE06's orbitals. The contact term includes VASP's perturbative term for the core's polarisation at Co and O, which VASP finds with a GGA's potential in every method. It leaves out the frozen core's polarisation at Hf. No quadrupole coupling is given for Hf, as the field gradient there depends too much on the PAW file or on spin–orbit coupling. No zero-field splitting is given, since this method can't give one for spins on heavier atoms or on separate anions. The calculation is scalar-relativistic, with no spin–orbit coupling, and so has no g shift and no orbital term. It has no vibrations either. Nuclear spins, moments and abundances are from EasySpin's table, after Stone (IAEA INDC(NDS)-0658 and 0650).", "lab_check": "For transition-metal guests' own nuclei, the method missed its check against 28 measured couplings: HSE06's median error in a coupling's size was 39%, with 8 within 30%. DD-PBE0's was 39%, r²SCAN's 51% and PBEsol's 48%. Even the 16 d³ and d⁵ ions of V to Fe, which have little orbital moment, were all too small in size in HSE06, by 30 to 57%. The 5 d⁷ and d⁸ ions of Co, Ni and Cu, whose orbital term is left out, were all too large, by 15 to 216%. For nuclei other than transition-metal guests' own, the method passed its check against 73 measured couplings of 45 centres: HSE06's median error in a coupling's size was 7%, with 65 within 30%. DD-PBE0's was 7%, r²SCAN's 10% and PBEsol's 19%. HSE06's median error in 16 measured quadrupole couplings' sizes was 8%, and 58 of 71 centres had the point group of their source's model. Signs weren't checked, and many of the measured values were read from abstracts or from others' tables. Another 8 measured centres have no finished calculation.", "known_error": "In tests in HSE06 on a few centres, the largest coupling of the atom with the most spin changed by up to 7% in a cell twice as large (5 centres, in SiC, AlN, Si₃N₄ and HfO₂), by up to 3% with a higher cutoff and finer grids (9 centres), and by under 1% when relaxed further (10). In the first two of those tests, weaker couplings changed by up to 11% and 6%. All of those were at the Γ point. For five more centres in smaller cells of InGaZnO₄, In₂O₃ and ZnO, three of them at a mean-value point, the higher cutoff and finer grids changed none by over 4%. In narrower gaps the spin reaches further, and the errors are larger: for Se⁺ in Si, in PBEsol, 512 sites on a mesh changed the nearest Si's coupling by about 20%, and a weaker one by over a factor of two. Each PAW file was tested on a few small radicals or free ions, against all-electron X2C in PySCF in the same functional, with the coupling's operator by our own code. Each isotope below has VASP's error in a for the worst test with s-like spin, and for the worst with pure p or d spin, whose a comes from polarisation alone, where there was such a test. Those errors are percentages of the all-electron HSE06 value, and a positive one lies on the side away from zero. With p or d spin, much of r²SCAN's and PBEsol's difference from HSE06 in a is this error in the core's treatment, so b and the atoms' spins compare the functionals more fairly. The field gradients weren't tested in that way. Quadrupole couplings of B, Zn, Ga, Ge and In may be somewhat off. Searching 47 defects again, with three times the random moves, found a state that was over 0.1 eV lower at 5 of their 154 stable charges (3%), all in oxides.", "definitions": "Couplings are for H = S·A·I, with the state's whole spin S, and include the sign of the isotope's magnetic moment. The isotropic part a is the contact term. The axial part b is half of the dipolar principal value of largest size, so an axial tensor has a + 2b along its axis and a − b across it. At g = 2, 28.0 MHz splits a line by 1 mT. Vzz is the electric field gradient's principal value of largest size, and η is |Vxx − Vyy|/|Vzz|. In the methods other than HSE06, b and Vzz are from the principal values whose axes lie nearest to HSE06's. An atom's spin is the net spin, in electrons, of all the space that is nearer to it than to any other atom, so a vacancy's is shared among its neighbours. The parts by angular momentum are those within its PAW sphere, which misses much of a diffuse orbital and can take in some of a neighbour's. Places are in Å from the defect's middle. They and the axes are in the Cartesian frame of the primitive cell below. A small v is a vacancy.", "notes": ["The search met a lower state, at this charge or another, in which the host had rearranged further or another defect had formed. That state wasn't taken as a start.", "Another state, with S = 2, was relaxed too, and in HSE06 lies 0.01 eV above this one, which is too close to tell which is the ground state.", "In PBEsol the spin on its main atom has another shape than in HSE06, so the electronic state there is probably another one.", "Spin lies in the d shell of Co. Except in high-spin d⁵ and octahedral d³, the missing orbital term can change its couplings by up to a factor of three, or even their sign."], "structure_in_HSE06": {"in_words": "One Co lies 0.36 Å from a 7-fold site of Hf, with 6 O at 1.83 to 2.06 Å.", "atoms_as_element_x_y_z_spin": ["Co 0.00 0.00 0.00 1.25", "O 1.59 -0.91 0.02 0.03", "O 0.69 0.80 1.54 -0.07", "O -1.02 -1.32 0.91 -0.08", "O 1.01 1.41 -0.94 0.88", "O -1.49 1.17 0.57 -0.03", "O -0.70 -1.11 -1.59 -0.03", "O -1.30 1.42 -2.14 0.01"]}, "spin_on_all_atoms_by_element": {"HSE06": {"Co": 1.25, "Hf": -0.01, "O": 0.76}, "DD-PBE0": {"Co": 1.2, "Hf": -0.01, "O": 0.81}, "r²SCAN": {"Co": 1.03, "Hf": -0.02, "O": 0.98}, "PBEsol": {"Co": 1.08, "Hf": -0.01, "O": 0.93}}, "isotopes": {"⁵⁹Co": {"I": "7/2", "γ/2π_MHz/T": 10.077, "Q_barn": 0.42, "natural_abundance_percent": 100.0, "tests_on_radicals": {"with pure d spin": {"all_electron_a_in_HSE06_MHz": -307, "VASP's_error_percent": {"HSE06": 6, "r²SCAN": 34, "PBEsol": 7}}}}, "¹⁷O": {"I": "5/2", "γ/2π_MHz/T": -5.774, "Q_barn": -0.0256, "natural_abundance_percent": 0.038, "tests_on_radicals": {"with s-like spin": {"all_electron_a_in_HSE06_MHz": -275, "VASP's_error_percent": {"HSE06": 3, "r²SCAN": 15, "PBEsol": 6}}, "with pure p spin": {"all_electron_a_in_HSE06_MHz": -58.8, "VASP's_error_percent": {"HSE06": 5, "r²SCAN": 69, "PBEsol": 19}}, "VASP's_error_in_b_in_HSE06_percent": 2}}, "¹⁷⁷Hf": {"I": "7/2", "γ/2π_MHz/T": 1.728, "Q_barn": 3.37, "natural_abundance_percent": 18.6, "tests_on_radicals": {"with pure d spin": "none", "with s-like spin": {"all_electron_a_in_HSE06_MHz": 511, "VASP's_error_percent": {"HSE06": 10, "r²SCAN": 10, "PBEsol": 12}}, "VASP's_error_in_b_in_HSE06_percent": -7}}}, "about_the_shells": "No symmetry was imposed on the runs. The approximate point group has those of the crystal's operations that keep the nearby atoms within 0.07 Å (0.2 Å in a flexible network, if its bonds match), and the main spins and their couplings within 15%, in HSE06 or on a mesh if one was run. Spins and tensors are averaged over it, since the supercell and its k-point often have less symmetry than the defect. Where they split like nuclei by more than that, the group found is too low. A shell is the nuclei of one element that lie about as far from the defect's middle and whose principal values match within about 5% of the largest, by symmetry or by chance. Its values are their mean, and its place, neighbours and axis are those of one of them. Only the defect's own atoms, those with the most spin and the most strongly coupled are given, and none that lies nearly as close to the defect's image in the next cell. The values are for one frozen structure, whose spin can be gathered on fewer atoms than ESR finds. A real centre that hops or tunnels between like distortions shows their average, and one on another of the host's sites may differ.", "approximate_point_group": "C1", "shells": [{"nucleus": "⁵⁹Co", "count": 1, "role": "the defect's own and the one with the most spin in HSE06", "place_Å": "0.00 0.00 0.00", "neighbours": "6 O at 1.83 to 2.06 Å", "spin_on_each_atom": {"HSE06": 1.248, "DD-PBE0": 1.195, "r²SCAN": 1.034, "PBEsol": 1.083}, "spin_in_its_sphere_in_HSE06": {"s": 0.007, "p": 0.012, "d": 1.215}, "isotropic_a_MHz": {"HSE06": -66.5, "DD-PBE0": -68.5, "r²SCAN": -67.9, "PBEsol": -86.5}, "core's_part_of_a_in_HSE06_MHz": -164, "axial_b_MHz": {"HSE06": 59.4, "DD-PBE0": 60.1, "r²SCAN": 41.0, "PBEsol": -12.7}, "principal_values_in_HSE06_MHz": [-179, -72.9, 52.3], "quadrupole_coupling_eQVzz/h_MHz": {"HSE06": 107, "DD-PBE0": 107, "r²SCAN": 101, "PBEsol": -51.9}, "η_in_HSE06": 0.73}, {"nucleus": "¹⁷O", "count": 1, "place_Å": "1.01 1.41 -0.94", "from_the_nearest_atom_with_the_most_spin_Å": 1.97, "neighbours": "1 Co at 1.97 Å and 2 Hf at 2.36 to 2.37 Å", "spin_on_each_atom": {"HSE06": 0.881, "DD-PBE0": 0.869, "r²SCAN": 0.777, "PBEsol": 0.513}, "spin_in_its_sphere_in_HSE06": {"s": 0.014, "p": 0.7}, "isotropic_a_MHz": {"HSE06": -28.8, "DD-PBE0": -27.8, "r²SCAN": -48.7, "PBEsol": -12.0}, "core's_part_of_a_in_HSE06_MHz": 55.7, "axial_b_MHz": {"HSE06": -65.5, "DD-PBE0": -64.6, "r²SCAN": -57.8, "PBEsol": -32.2}, "principal_values_in_HSE06_MHz": [-160, 37.3, 36.1], "axis_of_b_in_HSE06": "-0.53 0.69 0.50", "quadrupole_coupling_eQVzz/h_MHz": {"HSE06": -13.3, "DD-PBE0": -13.0, "r²SCAN": -10.8, "PBEsol": -2.78}, "η_in_HSE06": 0.64}, {"nucleus": "¹⁷O", "count": 1, "place_Å": "1.59 -0.91 0.02", "from_the_nearest_atom_with_the_most_spin_Å": 1.83, "neighbours": "1 Co at 1.83 Å and 2 Hf at 2.11 to 2.16 Å", "spin_on_each_atom": {"HSE06": 0.025, "DD-PBE0": 0.042, "r²SCAN": 0.099, "PBEsol": 0.13}, "spin_in_its_sphere_in_HSE06": {"s": 0.001, "p": 0.019}, "isotropic_a_MHz": {"HSE06": -5.56, "DD-PBE0": -5.4, "r²SCAN": -8.1, "PBEsol": -3.93}, "core's_part_of_a_in_HSE06_MHz": 1.81, "axial_b_MHz": {"HSE06": -8.04, "DD-PBE0": -8.25, "r²SCAN": -10.0, "PBEsol": -11.5}, "principal_values_in_HSE06_MHz": [-21.6, 9.39, -4.44], "quadrupole_coupling_eQVzz/h_MHz": {"HSE06": -6.92, "DD-PBE0": -6.75, "r²SCAN": -5.89, "PBEsol": -5.48}, "η_in_HSE06": 0.38}, {"nucleus": "¹⁷O", "count": 1, "place_Å": "-1.02 -1.32 0.91", "from_the_nearest_atom_with_the_most_spin_Å": 1.89, "neighbours": "1 Co at 1.89 Å and 3 Hf at 2.18 to 2.30 Å", "spin_on_each_atom": {"HSE06": -0.081, "DD-PBE0": -0.071, "r²SCAN": -0.024, "PBEsol": 0.036}, "spin_in_its_sphere_in_HSE06": {"s": -0.002, "p": -0.071}, "isotropic_a_MHz": {"HSE06": 4.35, "DD-PBE0": 3.87, "r²SCAN": 2.3, "PBEsol": -0.57}, "core's_part_of_a_in_HSE06_MHz": -5.7, "axial_b_MHz": {"HSE06": 6.67, "DD-PBE0": 5.94, "r²SCAN": 4.01, "PBEsol": 3.52}, "principal_values_in_HSE06_MHz": [17.7, -3.01, -1.62], "axis_of_b_in_HSE06": "0.61 0.69 -0.39", "quadrupole_coupling_eQVzz/h_MHz": {"HSE06": -6.86, "DD-PBE0": -6.76, "r²SCAN": -6.12, "PBEsol": -5.22}, "η_in_HSE06": 0.13}, {"nucleus": "¹⁷O", "count": 1, "place_Å": "0.69 0.80 1.54", "from_the_nearest_atom_with_the_most_spin_Å": 1.86, "neighbours": "1 Co at 1.86 Å and 2 Hf at 2.08 to 2.09 Å", "spin_on_each_atom": {"HSE06": -0.067, "DD-PBE0": -0.052, "r²SCAN": -0.008, "PBEsol": 0.007}, "spin_in_its_sphere_in_HSE06": {"p": -0.059}, "isotropic_a_MHz": {"HSE06": -1.16, "DD-PBE0": -1.21, "r²SCAN": -0.93, "PBEsol": -1.76}, "core's_part_of_a_in_HSE06_MHz": -4.64, "axial_b_MHz": {"HSE06": 8.05, "DD-PBE0": 7.11, "r²SCAN": 4.52, "PBEsol": 3.49}, "principal_values_in_HSE06_MHz": [14.9, -12.4, -6.04], "axis_of_b_in_HSE06": "0.47 0.50 0.73", "quadrupole_coupling_eQVzz/h_MHz": {"HSE06": -7.65, "DD-PBE0": -7.53, "r²SCAN": -6.82, "PBEsol": -6.69}, "η_in_HSE06": 0.34}, {"nucleus": "¹⁷O", "count": 1, "place_Å": "1.55 0.85 -3.60", "from_the_nearest_atom_with_the_most_spin_Å": 4.01, "neighbours": "3 Hf at 2.04 to 2.17 Å", "spin_on_each_atom": {"HSE06": 0.037, "DD-PBE0": 0.04, "r²SCAN": 0.055, "PBEsol": 0.052}, "spin_in_its_sphere_in_HSE06": {"s": 0.001, "p": 0.034}, "isotropic_a_MHz": {"HSE06": -3.99, "DD-PBE0": -3.9, "r²SCAN": -5.45, "PBEsol": -2.2}, "core's_part_of_a_in_HSE06_MHz": 2.76, "axial_b_MHz": {"HSE06": -3.45, "DD-PBE0": -3.67, "r²SCAN": -4.72, "PBEsol": -4.17}, "principal_values_in_HSE06_MHz": [-10.9, -0.63, -0.46], "axis_of_b_in_HSE06": "-0.25 -0.15 0.96", "quadrupole_coupling_eQVzz/h_MHz": {"HSE06": 1.24, "DD-PBE0": 1.22, "r²SCAN": 1.14, "PBEsol": 0.96}, "η_in_HSE06": 0.75}, {"nucleus": "¹⁷⁷Hf", "count": 1, "place_Å": "2.45 -0.26 1.89", "from_the_nearest_atom_with_the_most_spin_Å": 3.11, "neighbours": "7 O at 2.03 to 2.24 Å", "spin_on_each_atom": {"HSE06": 0.001, "DD-PBE0": 0.001, "r²SCAN": 0.0, "PBEsol": -0.003}, "spin_in_its_sphere_in_HSE06": {"d": 0.001}, "isotropic_a_MHz": {"HSE06": 6.25, "DD-PBE0": 6.11, "r²SCAN": 3.58, "PBEsol": -2.06}, "axial_b_MHz": {"HSE06": 0.54, "DD-PBE0": 0.56, "r²SCAN": 0.51, "PBEsol": 0.09}, "principal_values_in_HSE06_MHz": [7.32, 5.97, 5.45], "axis_of_b_in_HSE06": "0.75 0.06 0.66"}, {"nucleus": "¹⁷⁷Hf", "count": 1, "place_Å": "2.92 2.79 -0.72", "from_the_nearest_atom_with_the_most_spin_Å": 4.1, "neighbours": "7 O at 2.03 to 2.37 Å", "spin_on_each_atom": {"HSE06": -0.008, "DD-PBE0": -0.008, "r²SCAN": -0.009, "PBEsol": -0.004}, "spin_in_its_sphere_in_HSE06": {"p": -0.001, "d": -0.007}, "isotropic_a_MHz": {"HSE06": -5.78, "DD-PBE0": -5.7, "r²SCAN": -6.18, "PBEsol": -3.69}, "axial_b_MHz": {"HSE06": -0.36, "DD-PBE0": -0.35, "r²SCAN": -0.35, "PBEsol": 0.19}, "principal_values_in_HSE06_MHz": [-6.51, -5.57, -5.27], "axis_of_b_in_HSE06": "0.79 0.61 -0.07"}], "agreement_between_methods": {"about": "Each is against HSE06. The overlap is 1 − Σ|s − s′|/Σ(|s| + |s′|) over all atoms, and is 1 where their spins are the same. The counts and the mean are over the shells above that have a principal value of 5 MHz or more in HSE06, and the mean is of the changes' sizes, in the principal value whose axis lies nearest to that of HSE06's largest. DD-PBE0 has nearly HSE06's share of exact exchange in this host, so their agreement is little test.", "DD-PBE0": {"overlap_of_the_atoms'_spins": 0.97, "shells_with_the_same_sign_of_a": "8 of 8", "same_strongest_shell": true, "mean_change_in_the_largest_principal_value_percent": 4}, "r²SCAN": {"overlap_of_the_atoms'_spins": 0.86, "shells_with_the_same_sign_of_a": "8 of 8", "same_strongest_shell": false, "mean_change_in_the_largest_principal_value_percent": 28}, "PBEsol": {"overlap_of_the_atoms'_spins": 0.76, "shells_with_the_same_sign_of_a": "6 of 8", "same_strongest_shell": true, "mean_change_in_the_largest_principal_value_percent": 62}}, "host_crystal": {"space_group": "P2_1/c", "primitive_cell_Å": ["5.1136 0.0000 -0.0068", "0.0000 5.1816 0.0000", "-0.8647 0.0000 5.2237"], "supercell_matrix": [[-1, 2, -1], [1, 2, 1], [2, -1, -1]], "nearest_image_Å": 12.4}, "run_times": ["a rough start in PBEsol or PBEsol+U, an HSE06 relaxation, and the couplings in HSE06 and then in the three other methods, in VASP (144 atoms): 18,389 s on 16 vCPUs (AMD EPYC).", "a rough start in PBEsol or PBEsol+U and an HSE06 relaxation of the other state, in VASP (144 atoms): 12,783 s on 16 vCPUs (AMD EPYC)."]}